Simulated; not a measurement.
{"formula": "Hg4TeS3", "space_group": "Pmn2_1", "property": "surface energy and work function", "of": {"face": "(1 0 0)", "terminations": ["Hg2TeS, with Hg2S2 at 2.13 Å beneath it as cut", "Hg2S2, with Hg2TeS at 2.13 Å beneath it as cut"]}, "method": {"name": "r²SCAN+rVV10 on a slab", "program": "dft", "known_error": "In our r²SCAN tests, work functions were 0.2 eV too low on average and up to 0.7 (37 faces of 16 crystals), and five elements' mean surface energies within 21% of measurement; compounds' are untested."}, "notes": ["The surface stress is rough: in our test on one face of a metal, it went from 0.8 to 1.9 N/m with the mesh and the thickness.", "The cut breaks 5.8 Hg–S (2.56 to 2.59 Å) and 1.9 Hg–Te (2.80 Å) bonds per nm², for the two new faces together.", "The slab's two sides differ, so its energy and stress are their means, and any pair of numbers is in the order of the terminations.", "The slab is bare and stoichiometric. A learned potential (PET-OMat) chose its cut and starting positions, from which r²SCAN+rVV10 relaxed it, with its middle held. A reconstruction may have been missed, and no other thickness was tried.", "The values leave out spin–orbit coupling."], "caution": "Some of these results are doubtful; see the notes after them.", "structure": {"cell": {"a": 8.534, "b": 7.395, "c": 7.014}, "sites": [["Hg", "2a", 0, 0.1493, 0], ["Hg", "2a", 0, 0.8071, 0.4663], ["Hg", "4b", 0.2368, 0.656, 0.9555], ["Te", "2a", 0, 0.1641, 0.5985], ["S", "2a", 0, 0.8191, 0.0993], ["S", "4b", 0.2459, 0.3345, 0.0929]], "relaxed_in": "r²SCAN+rVV10", "starting_structure": "a calculated one from the Alexandria database", "slab": {"atoms": 32, "thickness_A": 17.1, "surface_cell": {"a": 7.01, "b": 7.4, "gamma": 90.0}}}, "values": {"mean_surface_energy_J_per_m2": 0.25, "work_function_eV": null, "mean_tensile_surface_stress_averaged_over_directions_N_per_m": 0.1, "outer_atoms_move_out_from_slab_middle_A": [{"Hg": -0.58, "Te": 0.33, "S": 0.14}, {"Hg": {"least": -0.27, "greatest": -0.12}, "S": -0.06}]}, "ground_state": {"method": "r²SCAN+rVV10", "program": "dft", "energy_above_hull_meV_per_atom": 46, "magnetic_order": "none"}, "notes_on_the_results": {"notes": ["The crystal has next to no gap, but the slab has one of 0.68 eV, and its Fermi level is taken at the middle of that. So its levels are unreliable, and aren't given as values.", "Relaxing moves Hg atoms by up to 1.4 Å, so the values are of a face that has rearranged, and may no longer end as it was cut.", "The atoms of so soft a crystal can stay where the learned potential left them, with forces under the limit, so the outer atoms' moves are unsure.", "The remaining notes are on the crystal's structure and ground state.", "The ground state's bands, in r²SCAN+rVV10, touch or overlap only slightly, and that functional can close a real gap."]}, "run_times": {"this_property": ["The learned potential PET-OMat, first guess at the structure, which DFT may not use (16 atoms): 9 s on 4 vCPUs (AMD EPYC).", "The learned potential PET-OMat, screening and relaxations of candidate slabs, 3 runs (at most 112 atoms): from 65 s (1 face) to 6.2 min (13 faces) on 16 vCPUs, summing to 8.7 min.", "r²SCAN+rVV10 relaxation in a fixed cell, 5 runs (32 atoms, cell with vacuum): from 64 s (30 k-points, 5 steps) to 2.3 min (24 k-points, 8 steps) on 16 vCPUs (AMD EPYC), summing to 8.4 min.", "r²SCAN+rVV10 single point, 8 runs: from 39 s (16 atoms, 504 k-points) to 1.9 min (32 atoms, 64 k-points, cell with vacuum) on 16 vCPUs (AMD EPYC), summing to 8.6 min.", "r²SCAN+rVV10 single point with band energies, 5 runs (32 atoms, cell with vacuum): from 84 s (56 k-points, bands at 16 k-points) to 2.5 min (64 k-points, bands at 20 k-points) on 16 vCPUs (AMD EPYC), summing to 8.9 min.", "Together these used 9.2 vCPU-hours.", "These runs were for 5 cuts of its faces together."]}}